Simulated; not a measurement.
{"formula": "Bi3S4", "space_group": "C2/m", "property": "surface energy and work function", "of": {"face": "(4 0 -1)", "terminations": ["Bi, with S at 0.22 Å beneath it as cut", "S, with Bi at 0.48 Å beneath it as cut"]}, "method": {"name": "r²SCAN+rVV10 on a slab", "program": "dft", "known_error": "In our r²SCAN tests, work functions were 0.2 eV too low on average and up to 0.7 (37 faces of 16 crystals), and five elements' mean surface energies within 21% of measurement; compounds' are untested."}, "notes": ["The surface stress is rough: in our test on one face of a metal, it went from 0.8 to 1.9 N/m with the mesh and the thickness.", "The cut breaks 9.5 Bi–S (2.80 to 3.04 Å) bonds per nm², for the two new faces together.", "The slab's two sides differ, so its energy and stress are their means, and any pair of numbers is in the order of the terminations.", "The slab is bare and stoichiometric. A learned potential (PET-OMat) chose its cut and starting positions, from which r²SCAN+rVV10 relaxed it, with its middle held. A reconstruction may have been missed, and no other thickness was tried.", "The values leave out spin–orbit coupling."], "caution": "Some of these results are doubtful; see the notes after them.", "values": {"mean_surface_energy_J_per_m2": 0.15, "work_function_eV": [4.05, 4.41], "mean_tensile_surface_stress_averaged_over_directions_N_per_m": 0.6, "outer_atoms_move_out_from_slab_middle_A": [{"Bi": -0.74}, {"S": -0.06}]}, "structure": {"cell": {"a": 14.834, "b": 3.961, "c": 7.173, "beta": 113.12}, "sites": [["Bi", "2a", 0, 0, 0], ["Bi", "4i", 0.2736, 0, 0.2846], ["S", "4i", 0.1274, 0, 0.4507], ["S", "4i", 0.3691, 0, 0.0125]], "relaxed_in": "r²SCAN+rVV10", "starting_structure": "a calculated one from the Alexandria database", "slab": {"atoms": 28, "thickness_A": 14.7, "surface_cell": {"a": 3.96, "b": 13.46, "gamma": 81.5}}}, "ground_state": {"method": "r²SCAN+rVV10", "program": "dft", "energy_above_hull_meV_per_atom": 141, "magnetic_order": "none"}, "notes_on_the_results": {"notes": ["Relaxing moves S atoms by up to 1.9 Å, so the values are of a face that has rearranged, and may no longer end as it was cut.", "The atoms of so soft a crystal can stay where the learned potential left them, with forces under the limit, so the outer atoms' moves are unsure.", "Another cut of this face gives 0.16 J/m².", "The remaining notes are on the crystal's structure and ground state.", "Another structure of this formula, one built by analogy with a form of Bi₃Se₄, in space group R-3m, lies 28 meV per atom below the crystal.", "Spin–orbit coupling takes the ground state's density of states at the Fermi level from 0.29 to 0.42 per eV per atom."]}, "run_times": {"this_property": ["The learned potential PET-OMat, first guess at the structure, which DFT may not use (7 atoms): 10 s on 4 vCPUs (Intel Xeon).", "The learned potential PET-OMat, screening and relaxations of candidate slabs, 3 runs (at most 112 atoms): from 33 s (1 face) to 2.9 min (15 faces) on 16 vCPUs, summing to 4.7 min.", "r²SCAN+rVV10 relaxation in a fixed cell, 6 runs (cell with vacuum): from 25 s (21 atoms, 50 k-points, 7 steps) to 4.2 min (56 atoms, 20 k-points, 8 steps) on 16 vCPUs, summing to 8.6 min.", "r²SCAN+rVV10 single point, 11 runs: from 15 s (7 atoms, 1,078 k-points) to 2.9 min (56 atoms, 42 k-points, cell with vacuum) on 16 vCPUs, summing to 11 min.", "r²SCAN+rVV10 single point with band energies (28 atoms, 56 k-points, bands at 20 k-points, cell with vacuum): 2.1 min on 16 vCPUs (Intel Xeon).", "Together these used 7.0 vCPU-hours.", "These runs were for 6 cuts of its faces together."]}}